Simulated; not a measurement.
{"material": "amorphous SiO₂/largely crystalline HfO₂ with an oxide layer of 75% Ba and 25% Nb", "family": "dipole layers between amorphous silica and largely crystalline hafnia", "design": {"dopant": "Nb", "codopant": "Ba", "share": 75}, "added_cations_1e14_per_cm2": {"Ba": 5.44, "Nb": 1.81}, "method": "Learned potentials made this structure. NEP89 quenched the two films, and PET-MAD relaxed them, and then, with every mass set to 25 u, melted the middle of the stack at 5000 K, held it at 3200 K for 4.5 ps, cooled it to 1400 K in 9 ps and then to 100 K, and relaxed it. r²SCAN at 500 eV (PAW, Γ point, dipole correction) then relaxed it for up to 12 steps, towards 0.12 eV/Å. Atoms tagged 0 stayed where the potentials put them, and those tagged 2 moved as one body. The undoped stacks' and crystalline oxides' values were calculated beforehand in the DFT code, with the same PAW files. A threshold shift is the vacuum step of a blank, which is the same stack with a layer of HfO₂, less this stack's.", "check_against_measurements": "This method missed its check: for six elements, differences between mean shifts were 0.32 V off, where 0.25 was allowed and predicting no change gives 0.44. That supports a large change's direction, and not its size. The other quantities are unchecked. No measured shift was compared for Ba. No measured shift was compared for Nb.", "limits": "There is no silicon channel, gate metal or fixed charge, and the layer was put at the interface by hand. The potentials have no explicit long-range electrostatics. PET-MAD's energies favour large dipoles more than r²SCAN's do, so it probably exaggerates differences between layers. The slab's free faces can set its gap. The melt's height is fixed by an assumed volume for each oxide, which the added thickness mostly repeats.", "note": "This is one small glass. Its step scatters from glass to glass by 0.6 to 1.2 V, depending on the layer, so only the mean of many is a prediction. A state's shares are as the DFT code divides it among the atoms, and another division would give other shares.", "zero_of_the_shifts": "The blank only adds HfO₂ to HfO₂, which should shift nothing, yet its vacuum step lies 0.26 ± 0.05 V from that of the stack with no layer, for an unknown cause. So the zero of these shifts is unsure by about that much, and those from the blank were mostly more negative than the measured ones.", "threshold_shift_of_all_cells_V": {"mean": -1.18, "standard_error": 0.075, "cells": 127, "mean_from_the_stack_with_no_layer": -0.92}, "r2SCAN": {"vacuum_step_hafnia_less_silica_eV": -1.967, "slab_gap_eV": 3.795, "highest_filled_state_shares": {"O": 0.93, "Si": 0.04, "Hf": 0.0, "Ba": 0.02, "Nb": 0.0}, "lowest_empty_state_shares": {"O": 0.39, "Si": 0.0, "Hf": 0.41, "Ba": 0.01, "Nb": 0.19}, "threshold_shift_V": 0.822, "largest_force_left_eV_per_angstrom": 0.125, "dopants": {"Ba": {"effective_coordination_number": 5.56, "oxygen_bond_angstrom": 2.736, "share_of_its_oxygens_on_Si": 0.62, "share_of_its_oxygens_on_Hf": 0.29}, "Nb": {"effective_coordination_number": 3.94, "oxygen_bond_angstrom": 1.854, "share_of_its_oxygens_on_Si": 0.25, "share_of_its_oxygens_on_Hf": 0.38}}, "Si_O_Si_bridges": 41, "oxygens_on_one_Si": 14, "O_O_bonds": 0}, "structure_from_the_learned_potentials": {"cell_angstrom": [10.5, 10.5, 30.0], "elements": "O O O O O O O O O Si O O Si Si O Si Si Si O O O O O O O Si O O O O O Si O O O O O O O O O O Si Si Si O Si O O O Si O O O Si Si O O Si Si Si O Si O Si Si O O Si O Si Si O Hf O O Hf Hf Hf O O Hf Hf O O O O Hf O O O O Hf Hf Hf Hf Hf O O O O Hf Hf O O O Hf O Hf O O O Hf Hf O O Hf O O Hf O Hf O O O Hf Hf O O O O O O Hf O O O O O O O O O O Ba O O Ba O Ba O Ba O O O Nb Ba Ba Nb O O O O", "tags": "0110111011010100010100100010011100100001110011011111110100010000010011112111221212211112112211111122211222221222112122222212122111112212221211111111111111111111111", "positions_angstrom": [[2.528, 2.356, 7.951], [3.396, 8.906, 10.436], [9.23, 10.313, 11.124], [9.384, 2.866, 5.678], [2.433, 1.404, 12.414], [10.314, 1.764, 12.484], [10.29, 9.758, 13.55], [5.701, 1.542, 8.336], [4.303, 1.947, 10.573], [2.025, 8.1, 10.092], [9.777, 0.232, 5.948], [1.795, 6.922, 11.155], [1.121, 2.605, 8.725], [8.568, 8.577, 16.962], [4.651, 5.591, 5.408], [5.046, 5.304, 8.562], [5.757, 1.38, 6.723], [9.867, 9.37, 9.96], [10.267, 6.33, 7.763], [9.642, 9.512, 16.177], [6.161, 8.542, 8.066], [0.676, 4.146, 8.568], [4.577, 7.783, 12.632], [8.3, 8.687, 6.396], [2.06, 7.514, 8.549], [2.782, 2.344, 6.332], [4.603, 10.437, 12.312], [6.246, 7.569, 5.623], [6.214, 5.723, 7.531], [9.447, 7.863, 10.367], [0.968, 9.351, 10.092], [8.535, 6.574, 10.67], [2.756, 3.814, 5.644], [6.211, 10.37, 6.249], [6.952, 2.298, 10.62], [10.495, 1.789, 7.883], [9.468, 9.701, 8.402], [2.093, 6.323, 6.239], [4.251, 1.66, 6.11], [5.926, 8.828, 10.676], [1.16, 2.162, 10.249], [7.231, 6.757, 9.76], [6.706, 8.83, 6.569], [8.045, 3.649, 6.264], [4.536, 8.983, 11.574], [4.666, 2.544, 13.167], [3.29, 5.213, 6.227], [3.411, 9.876, 17.123], [1.442, 3.84, 12.375], [4.78, 6.65, 9.466], [4.069, 1.478, 12.121], [5.371, 4.052, 9.518], [8.132, 0.734, 13.506], [8.29, 6.375, 12.235], [1.117, 7.121, 7.278], [9.432, 0.383, 12.65], [1.428, 1.684, 5.683], [7.371, 4.934, 5.436], [9.78, 4.975, 8.53], [1.203, 2.35, 11.855], [6.162, 5.963, 5.925], [6.855, 2.518, 6.288], [9.676, 9.382, 6.831], [8.59, 4.231, 7.704], [10.389, 1.69, 6.252], [6.019, 7.768, 9.463], [3.717, 4.89, 7.757], [0.492, 8.458, 6.586], [2.352, 8.735, 16.727], [9.312, 5.264, 10.058], [5.659, 2.394, 9.738], [0.283, 10.039, 15.09], [3.603, 9.151, 24.592], [3.621, 4.323, 19.091], [8.466, 7.176, 16.166], [5.361, 5.673, 18.935], [1.854, 2.75, 24.162], [1.854, 7.999, 24.159], [0.164, 4.27, 19.127], [7.105, 6.71, 24.528], [0.138, 2.863, 20.674], [3.603, 5.335, 23.061], [5.354, 7.998, 24.16], [5.55, 5.988, 15.006], [7.254, 9.498, 17.067], [5.378, 3.168, 18.905], [7.13, 5.615, 20.868], [0.107, 0.086, 23.061], [0.153, 8.1, 20.489], [0.038, 5.558, 20.86], [0.101, 3.901, 24.585], [5.352, 9.466, 22.772], [1.886, 1.782, 20.468], [5.375, 1.828, 20.482], [5.331, 7.006, 20.392], [0.138, 9.669, 19.237], [7.067, 4.306, 19.191], [8.793, 5.677, 18.806], [0.104, 6.711, 24.528], [3.605, 1.461, 24.534], [1.854, 4.215, 22.77], [7.043, 9.644, 19.195], [3.779, 9.8, 19.109], [8.856, 9.47, 22.768], [1.856, 1.488, 22.58], [8.857, 6.74, 22.574], [8.854, 2.748, 24.155], [0.105, 9.153, 24.586], [8.878, 1.76, 20.479], [7.101, 3.899, 24.581], [5.35, 1.486, 22.574], [7.105, 1.46, 24.525], [8.861, 6.916, 20.394], [1.846, 6.859, 20.478], [5.354, 6.738, 22.576], [10.356, 4.434, 17.031], [5.352, 2.749, 24.155], [8.853, 4.218, 22.767], [8.859, 1.49, 22.572], [0.103, 5.334, 23.06], [1.856, 6.737, 22.576], [7.104, 0.083, 23.059], [0.066, 0.331, 20.945], [3.604, 3.902, 24.587], [5.381, 8.478, 18.965], [7.103, 5.335, 23.06], [3.604, 0.084, 23.065], [3.602, 2.926, 20.65], [8.907, 4.716, 14.716], [3.701, 4.349, 16.953], [3.616, 5.633, 20.882], [3.687, 0.399, 20.896], [1.857, 9.463, 22.768], [8.855, 8.001, 24.156], [8.94, 0.38, 18.912], [3.604, 6.71, 24.531], [0.104, 1.46, 24.531], [5.351, 4.216, 22.765], [7.224, 8.121, 20.56], [7.104, 9.151, 24.585], [7.131, 2.904, 20.719], [1.861, 3.1, 18.827], [8.95, 8.365, 18.559], [3.354, 8.152, 20.288], [6.824, 7.95, 13.825], [8.863, 3.09, 18.903], [1.84, 0.292, 19.105], [2.489, 2.604, 15.083], [3.199, 7.377, 16.464], [8.563, 1.621, 16.529], [7.142, 0.361, 20.89], [3.733, 5.319, 11.871], [1.561, 9.067, 15.335], [7.362, 4.19, 17.036], [1.85, 5.621, 18.946], [3.915, 5.786, 15.762], [7.369, 3.143, 12.814], [0.352, 6.082, 13.089], [8.77, 5.218, 16.44], [2.792, 5.276, 14.408], [0.461, 1.074, 15.469], [5.459, 0.491, 18.94], [1.324, 8.518, 17.971]]}, "structure_after_r2SCAN": {"cell_angstrom": [10.5, 10.5, 30.0], "elements": "O O O O O O O O O Si O O Si Si O Si Si Si O O O O O O O Si O O O O O Si O O O O O O O O O O Si Si Si O Si O O O Si O O O Si Si O O Si Si Si O Si O Si Si O O Si O Si Si O Hf O O Hf Hf Hf O O Hf Hf O O O O Hf O O O O Hf Hf Hf Hf Hf O O O O Hf Hf O O O Hf O Hf O O O Hf Hf O O Hf O O Hf O Hf O O O Hf Hf O O O O O O Hf O O O O O O O O O O Ba O O Ba O Ba O Ba O O O Nb Ba Ba Nb O O O O", "tags": "0110111011010100010100100010011100100001110011011111110100010000010011112111221212211112112211111122211222221222112122222212122111112212221211111111111111111111111", "positions_angstrom": [[2.528, 2.356, 7.951], [3.465, 8.971, 10.36], [9.272, 10.319, 11.062], [9.384, 2.866, 5.678], [2.501, 1.39, 12.396], [10.41, 1.724, 12.482], [10.582, 9.637, 13.308], [5.701, 1.542, 8.336], [4.333, 1.952, 10.567], [2.096, 8.142, 10.057], [9.777, 0.232, 5.948], [1.936, 6.958, 11.112], [1.121, 2.605, 8.725], [9.223, 8.14, 16.441], [4.651, 5.591, 5.408], [5.046, 5.304, 8.562], [5.757, 1.38, 6.723], [9.924, 9.36, 9.928], [10.267, 6.33, 7.763], [10.456, 9.049, 15.937], [6.161, 8.542, 8.066], [0.676, 4.146, 8.568], [4.571, 7.778, 12.59], [8.3, 8.687, 6.396], [2.06, 7.514, 8.549], [2.782, 2.344, 6.332], [4.67, 10.422, 12.294], [6.246, 7.569, 5.623], [6.214, 5.723, 7.531], [9.54, 7.85, 10.373], [1.022, 9.376, 10.066], [8.573, 6.592, 10.647], [2.756, 3.814, 5.644], [6.211, 10.37, 6.249], [6.977, 2.324, 10.616], [10.495, 1.789, 7.883], [9.468, 9.701, 8.402], [2.093, 6.323, 6.239], [4.251, 1.66, 6.11], [5.984, 8.798, 10.694], [1.18, 2.103, 10.226], [7.304, 6.787, 9.697], [6.706, 8.83, 6.569], [8.045, 3.649, 6.264], [4.561, 8.978, 11.541], [4.758, 2.496, 13.158], [3.29, 5.213, 6.227], [4.129, 9.779, 16.509], [1.531, 3.845, 12.243], [4.82, 6.648, 9.477], [4.132, 1.458, 12.109], [5.38, 4.051, 9.508], [8.331, 0.523, 13.524], [8.307, 6.414, 12.206], [1.117, 7.121, 7.278], [9.602, 0.306, 12.579], [1.428, 1.684, 5.683], [7.371, 4.934, 5.436], [9.78, 4.975, 8.53], [1.277, 2.336, 11.822], [6.162, 5.963, 5.925], [6.855, 2.518, 6.288], [9.676, 9.382, 6.831], [8.59, 4.231, 7.704], [10.389, 1.69, 6.252], [6.058, 7.765, 9.457], [3.717, 4.89, 7.757], [0.492, 8.458, 6.586], [3.134, 8.591, 16.081], [9.334, 5.262, 10.063], [5.684, 2.396, 9.732], [0.829, 9.819, 14.749], [4.29, 8.828, 23.985], [4.307, 4.014, 18.552], [9.169, 6.768, 15.597], [6.062, 5.351, 18.385], [2.541, 2.428, 23.555], [2.542, 7.677, 23.553], [0.841, 3.938, 18.565], [7.793, 6.388, 23.922], [0.816, 2.529, 20.089], [4.29, 5.013, 22.455], [6.042, 7.676, 23.554], [5.841, 5.474, 14.101], [7.891, 9.038, 16.44], [6.047, 2.835, 18.334], [7.844, 5.278, 20.287], [0.795, -0.237, 22.454], [0.847, 7.788, 19.812], [0.718, 5.25, 20.272], [0.789, 3.578, 23.979], [6.04, 9.143, 22.166], [2.557, 1.454, 19.864], [6.044, 1.481, 19.88], [5.985, 6.7, 19.808], [0.819, 9.349, 18.544], [7.737, 3.962, 18.648], [9.492, 5.316, 18.223], [0.792, 6.389, 23.921], [4.293, 1.138, 23.928], [2.542, 3.892, 22.163], [7.704, 9.275, 18.636], [4.437, 9.471, 18.493], [9.544, 9.147, 22.162], [2.544, 1.166, 21.973], [9.545, 6.418, 21.967], [9.541, 2.426, 23.548], [0.792, 8.83, 23.979], [9.554, 1.399, 19.871], [7.789, 3.576, 23.974], [6.038, 1.164, 21.967], [7.793, 1.137, 23.918], [9.533, 6.583, 19.804], [2.522, 6.566, 19.873], [6.041, 6.415, 21.97], [11.082, 4.067, 16.476], [6.04, 2.427, 23.548], [9.541, 3.895, 22.16], [9.547, 1.167, 21.966], [0.791, 5.012, 22.453], [2.544, 6.414, 21.97], [7.792, -0.24, 22.452], [0.735, -0.018, 20.302], [4.292, 3.579, 23.981], [6.036, 8.141, 18.353], [7.79, 5.012, 22.453], [4.292, -0.239, 22.459], [4.272, 2.589, 20.08], [9.469, 4.283, 14.258], [4.357, 4.15, 16.472], [4.293, 5.313, 20.294], [4.365, 0.06, 20.277], [2.544, 9.141, 22.161], [9.543, 7.679, 23.55], [9.556, 0.0, 18.32], [4.291, 6.387, 23.925], [0.792, 1.137, 23.925], [6.039, 3.893, 22.159], [7.864, 7.781, 20.011], [7.792, 8.828, 23.978], [7.802, 2.548, 20.146], [2.546, 2.774, 18.222], [9.534, 7.949, 18.044], [4.056, 7.829, 19.731], [6.847, 8.035, 13.682], [9.53, 2.75, 18.339], [2.5, -0.008, 18.493], [2.63, 2.577, 15.065], [4.138, 7.342, 15.793], [8.809, 1.22, 16.004], [7.809, 0.012, 20.304], [3.835, 5.233, 11.731], [2.217, 8.961, 14.775], [7.952, 3.866, 16.512], [2.52, 5.302, 18.369], [4.416, 5.552, 15.229], [7.358, 3.216, 12.81], [0.45, 6.135, 12.886], [9.437, 4.817, 15.956], [2.958, 5.205, 14.232], [0.832, 0.813, 15.274], [6.152, 0.148, 18.335], [2.221, 8.224, 17.401]]}, "run_times": ["melt and quench of 2 cells with the learned potential PET-MAD, 64 runs (163 atoms): 2,901 to 10,385 s each on 4 vCPUs (AMD EPYC, Intel Xeon).", "r²SCAN relaxation, 127 runs (163 atoms): 127 to 1,508 s each on 16 vCPUs (AMD EPYC, Intel Xeon).", "HSE06 single point, 4 runs (163 atoms): 476 to 915 s each on 16 vCPUs (AMD EPYC, Intel Xeon)."]}